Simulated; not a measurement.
{"formula": "TlI", "space_group": "Pm-3m", "property": "relaxed structure and ground state", "method": {"name": "optB86b-vdW", "program": "VASP 6.6.1", "in_general": "The crystal is relaxed with density functional theory in VASP, a plane-wave PAW code, using optB86b-vdW, a nonlocal van der Waals functional, with spin. DFT starts from a learned potential's guess (PET-MAD or PET-OMat) where that lies near the starting structure, and from the starting structure too where the guess goes far. A few collinear magnetic orders are tried wherever a moment survives, and the relaxation keeps the starting symmetry unless such an order lowers it. All this is at 0 K, for perfectly ordered crystals, without zero-point energy, spin–orbit coupling or a Hubbard U. VASP gives the energies, forces and stresses, and our own optimiser moves the atoms and the cell, with the stress corrected for the finite cutoff.", "caveats": ["Spin–orbit coupling, which is left out, may narrow this gap. In our tests on 202 insulators with thallium, pooled over methods from PBE and r²SCAN to hybrids and G₀W₀, it took 0.15 eV off the gap in the median, and up to 1.0."]}, "structure": {"cell": {"a": 4.193}, "sites": [["Tl", "1a", 0, 0, 0], ["I", "1b", 0.5, 0.5, 0.5]], "relaxed_in": "optB86b-vdW", "starting_structure": "a calculated one from the Materials Project", "before_relaxation": {"space_group": "Pm-3m", "cell": {"a": 4.238}, "sites": [["Tl", "1a", 0, 0, 0], ["I", "1b", 0.5, 0.5, 0.5]]}}, "values": {"volume_Å3_per_atom": 36.87, "density_g_per_cm3": 7.46, "formation_energy_eV_per_atom": -0.63, "band_gap_eV": 1.59, "least_direct_gap_eV": 1.97, "magnetic_order": "none"}, "notes_on_the_results": {"notes": ["Relaxed TlI: space group Pm-3m, 2 atoms in the primitive cell, 36.87 Å³ per atom, 7.46 g/cm³", "Neighbours: Tl has 8 I at 3.63 Å [TlI₈ cube]. I has 8 Tl at 3.63 Å.", "Formation energy: −0.630 eV per atom, from hcp Tl (space group P6_3/mmc) and solid I₂ (space group Cmce).", "Magnetism: no moments survive from a start with parallel spins.", "Band gap (optB86b-vdW): 1.59 eV, indirect, from a point near k = (0.17, 0.17, 0.17) to R. The least direct gap is 1.97 eV, at X. Spin–orbit coupling, which is left out, may narrow this gap. In our tests on 202 insulators with thallium, pooled over methods from PBE and r²SCAN to hybrids and G₀W₀, it took 0.15 eV off the gap in the median, and up to 1.0. Here k is in the reciprocal axes of the conventional cell."]}, "run_times": {"this_calculation": ["VASP, optB86b-vdW single point (2 atoms, 54 k-points, spin-polarised, light settings): 13 s on 16 vCPUs (AMD EPYC).", "The learned potential PET-OMat, finite-difference Hessian to precondition DFT's relaxation, 2 runs (2 atoms): 8 s each on 4 vCPUs (AMD EPYC).", "VASP, optB86b-vdW relaxation, 2 runs (2 atoms): 27 s (256 k-points, 3 steps) and 33 s (54 k-points, 4 steps) on 16 vCPUs (Intel Xeon).", "VASP, optB86b-vdW single point with band energies (2 atoms, 128 k-points, bands at 95 k-points): 32 s on 16 vCPUs (Intel Xeon).", "Together these used 29 vCPU-minutes."]}}